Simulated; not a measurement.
{"formula": "La4CTe2S", "space_group": "P2/m", "property": "band gap", "method": {"name": "HSE06, without phonons or spin–orbit coupling, but for the values that name the coupling", "program": "dft", "known_error": "In our tests HSE06 closed several narrow gaps, of up to 0.3 eV, and an optical one of 0.75 eV. A zero can also be false where the real crystal has a lower symmetry."}, "notes": ["The calculation keeps the crystal's symmetry, so it could miss a gap that needs orbitals or charges to order, or atoms to pair."], "structure": {"cell": {"a": 7.324, "b": 4.196, "c": 7.715, "beta": 108.15}, "sites": [["La", "2m", 0.2424, 0, 0.7939], ["La", "2n", 0.215, 0.5, 0.2001], ["C", "1a", 0, 0, 0], ["Te", "1f", 0, 0.5, 0.5], ["Te", "1g", 0.5, 0, 0.5], ["S", "1e", 0.5, 0.5, 0]], "relaxed_in": "r²SCAN+rVV10", "starting_structure": "a calculated one from the Alexandria database"}, "values": {"band_gap_eV": 0.0, "band_gap_with_spin_orbit_eV": 0.0}, "ground_state": {"method": "r²SCAN+rVV10", "program": "dft", "energy_above_hull_meV_per_atom": 26, "band_gap_eV": 0.0, "band_gap_with_spin_orbit_eV": 0.0, "magnetic_order": "none"}, "notes_on_the_results": {"notes": ["When HSE06 is made self-consistent with spin–orbit coupling, there is still no gap."]}, "run_times": {"this_property": ["HSE06 single point with band energies (8 atoms, 72 k-points, bands at 8 k-points): 36 s on 16 vCPUs (AMD EPYC).", "r²SCAN+SOC single point with band energies (8 atoms, 120 k-points, with a search for the band edges over many further k-points): 25 s on 16 vCPUs (AMD EPYC).", "HSE06+SOC single point with band energies (8 atoms, 72 k-points, bands at 2 k-points): 3.1 min on 16 vCPUs (AMD EPYC).", "r²SCAN single point (8 atoms, 48 k-points): 9 s on 4 vCPUs (AMD EPYC).", "r²SCAN single point (8 atoms, 384 k-points): 10 s on 16 vCPUs (AMD EPYC).", "r²SCAN single point with band energies (8 atoms, 200 k-points, bands at 295 k-points): 15 s on 16 vCPUs (AMD EPYC).", "Together these used 73 vCPU-minutes."]}}